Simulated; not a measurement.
{"formula": "TlBi2Cl7", "space_group": "P-1", "property": "surface energy and band edges", "of": {"face": "(0 1 0)", "termination": "Cl, with Cl at 0.29 Å and Bi at 0.97 Å beneath it as cut"}, "method": {"name": "r²SCAN+rVV10 on a slab", "program": "dft"}, "notes": ["The cut parts a slightly buckled plane of atoms, and a face that ends in the whole plane can have very different values.", "The cut breaks 8.6 Bi–Cl (2.68 to 2.99 Å) and 2.9 Tl–Cl (3.40 Å) bonds per nm², besides 2.9 Bi–Cl (3.26 Å) contacts, for the two new faces together.", "The slab is bare and stoichiometric. A learned potential (PET-OMat) chose its cut and starting positions, from which r²SCAN+rVV10 relaxed it.", "The values leave out spin–orbit coupling.", "The remaining notes are on the crystal's structure and ground state.", "Without spin–orbit coupling, the gap in r²SCAN+rVV10 of a compound of Pb, Bi or Po can be far wider than the real one, as it is in PbTe and Bi₂Te₃.", "With spin–orbit coupling a gap in r²SCAN+rVV10 is usually too narrow, so it needn't be nearer the real one than the gap without."], "caution": "Some of these results are doubtful; see the notes after them.", "structure": {"cell": {"a": 6.844, "b": 8.696, "c": 10.667, "alpha": 75.38, "beta": 72.25, "gamma": 73.34}, "sites": [["Tl", "2i", 0.0748, 0.165, 0.128], ["Bi", "2i", 0.318, 0.6292, 0.1637], ["Bi", "2i", 0.4215, 0.2538, 0.53], ["Cl", "2i", 0.0874, 0.2463, 0.8026], ["Cl", "2i", 0.1738, 0.3479, 0.3612], ["Cl", "2i", 0.2556, 0.4893, 0.9865], ["Cl", "2i", 0.2775, 0.8497, 0.326], ["Cl", "2i", 0.3027, 0.9467, 0.6231], ["Cl", "2i", 0.3595, 0.8708, 0.969], ["Cl", "2i", 0.3527, 0.5462, 0.6485]], "relaxed_in": "r²SCAN+rVV10", "starting_structure": "a calculated one from the Materials Project", "slab": {"atoms": 40, "thickness_A": 16.4, "surface_cell": {"a": 6.84, "b": 10.67, "gamma": 107.8}}}, "values": {"surface_energy_J_per_m2": null, "ionisation_energy_eV": null, "electron_affinity_eV": null}, "ground_state": {"method": "r²SCAN+rVV10", "program": "dft", "energy_above_hull_meV_per_atom": 0, "magnetic_order": "none"}, "notes_on_the_results": {"notes": ["More than 3.5 Å below the face, neighbouring atoms move 0.7 Å against each other as the slab relaxes, so it may no longer be a piece of this crystal. So its figures are unreliable, and none is given as a value."], "on_the_method": {"known_error": "None applies, since it gives no value."}}, "run_times": {"this_property": ["The learned potential PET-OMat, first guess at the structure, which DFT may not use (20 atoms): 11 s on 4 vCPUs (Intel Xeon).", "The learned potential PET-OMat, screening and relaxations of candidate slabs, 3 runs (at most 128 atoms): from 79 s (1 face) to 5.6 min (13 faces) on 16 vCPUs (Intel Xeon), summing to 8.4 min.", "r²SCAN+rVV10 relaxation in a fixed cell, 9 runs (cell with vacuum): from 20 s (40 atoms, 6 k-points, 9 steps) to 1.9 min (60 atoms, 4 k-points, 10 steps) on 16 vCPUs, summing to 8.5 min.", "r²SCAN+rVV10 single point, 16 runs: from 4 s (20 atoms, 30 k-points) to 73 s (100 atoms, 6 k-points, cell with vacuum) on 16 vCPUs, summing to 5.6 min.", "r²SCAN+rVV10 single point with band energies, 5 runs: from 8 s (20 atoms, 18 k-points, bands at 1 k-point) to 2.4 min (100 atoms, 6 k-points, bands at 17 k-points, cell with vacuum) on 16 vCPUs, summing to 5.4 min.", "r²SCAN+rVV10 single point with band energies (20 atoms, 12 k-points, bands at 1 k-point): 9 s on 4 vCPUs (Intel Xeon).", "HSE06 single point with band energies (20 atoms, 12 k-points, bands at 2 k-points): 34 s on 16 vCPUs (Intel Xeon).", "HSE06 single point, 4 runs (cell with vacuum): from 36 s to 1.9 min (both of those: 40 atoms, 4 k-points) on 16 vCPUs, summing to 4.5 min.", "Together these used 8.8 vCPU-hours.", "These runs were for 5 cuts of its faces together."]}}